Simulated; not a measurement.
{"formula": "Na2HgGaF8", "space_group": "Cmmm", "property": "Bader charges", "method": {"name": "r²SCAN, with Bader's analysis of the density", "program": "our DFT code", "known_error": "In our tests on over 100 crystals, our DFT code's and VASP's mean charges of an element differed by 0.01 e in the median, and by about 0.3 e at most, in perchlorates, where our DFT code's match a calculation with all the electrons."}, "notes": ["Sites are numbered by element in the order of the structure's list, and are given only where an element's atoms differ by 0.05 e or more.", "A Bader charge is not an oxidation state: in a salt it's usually smaller, and in an alloy it also counts how the atoms share the space.", "Our own script averages the atoms' charges, and gives any maximum of the density on a bond between two like atoms of a non-metal or metalloid to those atoms.", "The values leave out spin–orbit coupling.", "The remaining notes are on the crystal's structure and ground state.", "r²SCAN can choose the wrong magnetic order, or give one to a crystal that really has none."], "values": {"mean_charges_e": {"Na": 0.91, "Hg": 1.62, "Ga": 2.2, "F": -0.7}, "charges_of_unlike_sites_e": {"F1": -0.61, "F2": -0.78, "F3": -0.71}, "mean_basin_volumes_Å3": {"Na": 7.9, "Hg": 16.9, "Ga": 6.6, "F": 15.5}}, "structure": {"cell": {"a": 6.845, "b": 7.147, "c": 6.677}, "sites": [["Na", "4k", 0, 0, 0.2692], ["Hg", "2b", 0.5, 0, 0], ["Ga", "2c", 0.5, 0, 0.5], ["F", "4g", 0.2054, 0, 0], ["F", "4h", 0.232, 0, 0.5], ["F", "8n", 0, 0.3189, 0.2828]], "relaxed_in": "r²SCAN", "starting_structure": "a calculated one from the Alexandria database"}, "ground_state": {"method": "r²SCAN", "program": "our DFT code", "energy_above_hull_meV_per_atom": 37, "magnetic_order": "antiferromagnetic"}, "notes_on_the_results": {"notes": ["The remaining notes are on the crystal's structure and ground state.", "At its size, the gap in r²SCAN is typically 20 to 40% too narrow, by our tests, and can be under half the real one."]}, "run_times": {"this_property": ["Our DFT code, r²SCAN single point with Bader charges (24 atoms, 128 k-points, spin-polarised): 40 s on 16 vCPUs (Intel Xeon)."]}}